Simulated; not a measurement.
{"formula": "Sc3Au4Zn2", "space_group": "C2/m", "property": "orbital make-up of the electronic states", "method": {"name": "r²SCAN, with Löwdin's projections of the states", "program": "our DFT code", "known_error": "In our tests on 61 crystals, our DFT code and VASP agreed within 0.05 eV on a centre and 1 point on a share nine times in ten, but another choice of orbitals often changes a share by 10 to 60% of itself, and typically moves a centre by 0.1 eV, or by 0.3 for an early metal's d and 0.7 for a metal's p."}, "notes": ["Our DFT code projects the states on free atoms' orbitals, made orthogonal by Löwdin's method, and our own script averages over energy, so counts and shares are approximate.", "A shell's centre is the mean energy of the middle 80% of its filled states, over all its element's atoms, and its marks are the means around their 10% and 90% points. Its count includes its share of the bonds, so a formally empty shell has one too.", "In our tests against measurement (in arXiv:1505.05245 and arXiv:2007.11150), r²SCAN put the d states of Zn and Cd 1.6 to 3.2 eV too high.", "Energies are from the Fermi level, and states are counted down to −12 eV, or −17 for Sc 3d and Zn 3d. A shell may have gaps between its marks, so its centre is a mean and needn't be a level. Weight in a distant band can pull a mark far out, and the centre too.", "Densities of states are of both spins, and are converged to about 5%, except beside narrow peaks and in dips. Those at the Fermi level are averaged over about 0.1 eV, so beside a steep edge they take in its tail.", "The rest of the states lies in shells that aren't named, such as most elements' outer s, or in no orbital, as between the atoms. Most metals' empty p shells aren't projected on, so their neighbours' counts and shares take in part of that weight.", "The d shell of Sc is wide enough to take in part of the neighbours' states, so its weight in the filled states and at the Fermi level can be too high.", "These states are calculated without spin–orbit coupling, which would split Au 5d."], "structure": {"cell": {"a": 8.376, "b": 4.693, "c": 8.474, "beta": 99.64}, "sites": [["Sc", "2a", 0, 0, 0], ["Sc", "4i", 0.3715, 0, 0.2583], ["Au", "4i", 0.0503, 0, 0.3388], ["Au", "4i", 0.3123, 0, 0.9177], ["Zn", "4i", 0.2716, 0, 0.5971]], "relaxed_in": "r²SCAN", "starting_structure": "a calculated one from the Alexandria database"}, "values": {"filled_shells": {"Sc 3d": {"electrons_per_atom": 2.0, "centre_eV": -2.43, "lower_mark_eV": -6.1, "upper_mark_eV": -0.2}, "Au 5d": {"electrons_per_atom": 9.6, "centre_eV": -5.17, "lower_mark_eV": -6.3, "upper_mark_eV": -4.0}, "Zn 3d": {"electrons_per_atom": 10.0, "centre_eV": -7.6, "lower_mark_eV": -7.9, "upper_mark_eV": -6.8}}, "states_at_the_fermi_level_per_eV_per_atom": 0.52, "mean_states_per_eV_per_atom_in_ranges_from_the_fermi_level": {"−1.5 to 0 eV": 0.44, "−0.3 to 0 eV": 0.52, "0 to 0.3 eV": 0.46, "0 to 1.5 eV": 0.62}, "shares_at_the_fermi_level_percent": {"Sc 3d": 56, "Au 5d": 6, "the rest": 38}, "states_at_the_fermi_level_per_eV_per_atom_of_its_element": {"Sc 3d": 0.88, "Au 5d": 0.068, "Zn 3d": 0.006}}, "ground_state": {"method": "r²SCAN", "program": "our DFT code", "energy_above_hull_meV_per_atom": 49, "magnetic_order": "none"}, "notes_on_the_results": {"notes": ["Within 1.5 eV of the Fermi level the density of states, per eV and atom and averaged over about 0.1 eV, is highest (1.20) at the upper end of that range. Within 1.5 eV of the Fermi level it is lowest (0.29) at +0.85 eV.", "The remaining notes are on the crystal's structure and ground state.", "Another structure of this formula, one built by analogy with a form of Y₃Au₄Zn₂, in space group Amm2, lies 18 meV per atom below the crystal."]}, "run_times": {"this_property": ["Our DFT code, r²SCAN single point with density of states (9 atoms, 405 k-points, 2,048-point k-mesh for the density of states): 44 s on 16 vCPUs (Intel Xeon)."]}}